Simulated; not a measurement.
{"property": "binding energies and charge levels of a defect pair", "host": "wurtzite GaN", "formula": "GaN", "space_group": "P6_3mc", "defect": "As on a site of N next to an interstitial Be", "symbol": "As_N–Be_i", "method": "The defects' values and the gaps are calculated by DFT, and not measured. The main ones are the hybrid HSE06's, with r²SCAN's beside them where those were obtained. The program is the DFT code, a plane-wave PAW code, at 420 eV, with one mean-value k-point in each supercell. In every functional the cell is held at r²SCAN's lattice, and the host's sites and the distances between them are r²SCAN's. At each charge r²SCAN relaxed many starts in the small cell (sites, bonds made or broken, spins and random moves), and the best of those in the main cell. HSE06 then relaxed the best few at the charges that might be stable, with further starts where a carrier might settle on one atom. Charged cells have Kumagai and Oba's correction (Phys. Rev. B 89, 195205), by our own code, with the static permittivity. Band edges are the perfect crystal's in the same functional, a hybrid's from a coarse mesh plus r²SCAN's change to a fine one, and they aren't shifted to the measured gap. As a check of the size, r²SCAN's lowest structures were relaxed again in the large cell. There is no spin–orbit coupling, dispersion term or vibrational energy. Each run's spin is collinear and fixed. Open shells with no net spin were tried only on dangling bonds in a covalent crystal, or where some moments had turned over by themselves. Holes on separate anions were mostly tried only with parallel spins, so their net spin is undecided.", "known_error": "Against 60 measured levels of pairs, most of them in Si and none a deep one in an oxide, this method's HSE06 missed by 0.09 eV on average and by at most 0.42, so close levels or spins may be in the wrong order, and 14 of the 60 came out metastable or at or beyond a band's edge. Against 18 measured binding energies HSE06 missed by 0.21 eV on average and by at most 0.74, nearly always binding too strongly. Other functionals' values weren't checked against measurements. Levels in wide-gap oxides and nitrides are probably less sure, since they move with the share of exact exchange. The large cell moved about 95% of r²SCAN's levels and bindings by 0.09 eV or less, though it tends to move a layered host's further. Searching 61 defects again, with three times the random moves, found a lower state in HSE06 for 5 of them, by 0.2 to 0.5 eV, and at 7 of 183 stable charges.", "definitions": "The two parts are nearest neighbours of their kinds of site, and an interstitial lies beside its partner or on an atom beside it. A binding energy is the separate parts' energy less the pair's, so it's positive where they attract. At a fixed charge the parts share it in the cheapest way that their counted states allow, which may leave a hole (h⁺) or an electron (e⁻) to the crystal. At a given Fermi level each has its own stable charge, and electrons come and go at that level. A neutral defect is the lowest of its neutral state and its charged ones with their carriers given to the crystal, at the band's edge or self-trapped. Each charge has the lowest sites, shape and spin that were found for it, so a level may join states on unlike sites. Levels are thermodynamic. Stable charges, structures and unlabelled values are HSE06's. A level at or just beyond an edge is of a localised state, and may lie inside the real gap, above all where HSE06's is too narrow. Another functional's values are for the same charges, from its own valence band, and may lie outside its own gap. They're left out where no such state was obtained in it, or its lowest isn't counted. A state isn't counted if a carrier has over 30% of its weight spread on the far half of the atoms, so shallow, hydrogen-like levels are missing, and such a donor or acceptor shows as charged across the gap. Nor is one in which the host breaks down at an extreme charge, by joining its anions with more holes than the parts bring or by further atoms leaving their sites, though most that have a milder charge's shape do count, as do most pairs with v_O at +2. Such states weren't searched in full. A state's energy is its cell's less the perfect cell's, with its electrons exchanged at the valence band's top and no reservoir for its atoms. Its nearest atoms are in Å from its middle. An atom's moment is the spin in its share of the cell, which can be a neighbour's dangling bond's. A small v is a vacancy.", "notes_with_values_in_HSE06_unless_they_name_another_method": ["Some of these results are doubtful; see the notes after them."], "band_gap_eV": {"HSE06": 3.2, "r2SCAN": 2.35}, "binding_energies": {"at_fixed_charge": [{"reaction": "As_N(0) + Be_i(+2) → As_N–Be_i(+2)", "binding_eV": {"HSE06": 0.1, "r2SCAN": 0.09, "r2SCAN_in_the_large_cell": 0.09}}, {"reaction": "As_N(0) + Be_i(+2) + 2 e⁻ → As_N–Be_i(0)", "binding_eV": {"HSE06": 0.43}}], "by_fermi_level_in_HSE06": [{"fermi_level": "the valence band's top", "reaction": "As_N(+1) + Be_i(+2) + e⁻ → As_N–Be_i(+2)", "binding_eV": {"HSE06": -0.3}}, {"fermi_level": "mid-gap", "reaction": "As_N(0) + Be_i(+2) → As_N–Be_i(+2)", "binding_eV": {"HSE06": 0.1}}, {"fermi_level": "the conduction band's bottom", "reaction": "As_N(0) + Be_i(+2) + 2 e⁻ → As_N–Be_i(0)", "binding_eV": {"HSE06": 0.43}}], "between_neutral_defects_in_HSE06": {"binding_eV": {"HSE06": 0.43}, "with_their_carriers_in_the_crystal": ["Be_i(+2)"]}}, "stable_charges_in_HSE06": [2, 0], "charge_transition_levels": [{"transition": "(+2/0)", "above_valence_band_eV": {"HSE06": 3.03, "r2SCAN": 2.43, "r2SCAN_in_the_large_cell": 2.41}, "below_conduction_band_in_HSE06_eV": 0.17}], "levels_of_metastable_charges_between": [{"transition": "(+1/0)", "above_valence_band_eV": {"HSE06": 2.77, "r2SCAN": 2.22}, "below_conduction_band_in_HSE06_eV": 0.43}], "parts_alone": {"As_N": {"stable_charges_in_HSE06": [1, 0], "charge_transition_levels": [{"transition": "(+1/0)", "above_valence_band_eV": {"HSE06": 0.4, "r2SCAN": 0.06, "r2SCAN_in_the_large_cell": 0.05}, "below_conduction_band_in_HSE06_eV": 2.79}]}, "Be_i": {"stable_charges_in_HSE06": [2], "charge_transition_levels": []}}, "states": [{"method": "HSE06", "charge": 5, "stable_for_fermi_levels_eV": null, "net_spin_μB": 1, "structure": "One As lies 0.56 Å from a 4-fold site of N, with 1 N at 1.96 Å and 4 Ga at 2.29 to 2.57 Å. One Be lies between the sites, with 3 N at 1.67 Å and 4 Ga at 2.27 to 2.59 Å. Those two atoms are 3.52 Å apart. Of the host's other atoms, these have drawn together: Ga–Ga from 3.18 to 2.65 Å, Ga–Ga from 3.18 to 2.65 Å and Ga–N from 3.23 to 2.18 Å. Of the host's other atoms, these have drawn apart: Ga–N from 1.95 to 3.02 Å. Its largest moments, in μB, are 0.46 on As.", "energy_eV": {"HSE06": -4563.401}, "of_which_Kumagai_Oba_correction_eV": 4.341}, {"method": "HSE06", "charge": 4, "stable_for_fermi_levels_eV": null, "net_spin_μB": 2, "structure": "One As lies on a 4-fold site of N, with 4 Ga at 2.32 to 2.43 Å. One Be lies between the sites, with 3 N at 1.67 to 1.70 Å and 4 Ga at 2.28 to 2.59 Å. Those two atoms are 3.03 Å apart. Its largest moments, in μB, are 0.77 on As.", "energy_eV": {"HSE06": -4564.048}, "of_which_Kumagai_Oba_correction_eV": 3.077}, {"method": "HSE06", "charge": 3, "stable_for_fermi_levels_eV": null, "net_spin_μB": 1, "structure": "One As lies on a 4-fold site of N, with 4 Ga at 2.29 to 2.42 Å and 1 Be at 2.94 Å. One Be lies between the sites, with 3 N at 1.68 to 1.70 Å and 4 Ga at 2.27 to 2.59 Å. Those two atoms are 2.94 Å apart. Its largest moments, in μB, are 0.42 on As.", "energy_eV": {"HSE06": -4564.809}, "of_which_Kumagai_Oba_correction_eV": 1.87}, {"method": "HSE06", "charge": 2, "stable_for_fermi_levels_eV": [0.0, 3.03], "net_spin_μB": 0, "structure": "One As lies on a 4-fold site of N, with 4 Ga at 2.26 to 2.29 Å and 1 Be at 2.89 Å. One Be lies between the sites, with 3 N at 1.71 Å and 6 Ga at 2.26 to 2.59 Å. Those two atoms are 2.89 Å apart.", "energy_eV": {"HSE06": -4565.075}, "of_which_Kumagai_Oba_correction_eV": 0.956, "nearest_atoms": ["As -0.77 0.45 -1.14", "Be 0.77 -0.45 1.14", "N 2.23 -1.29 1.42", "N -0.63 -1.35 1.51", "N 0.86 1.22 1.51", "Ga -0.79 -1.71 -0.48", "Ga 1.09 1.54 -0.47", "Ga -0.96 0.55 2.21", "Ga -2.63 1.51 -0.39", "Ga -0.78 0.45 -3.43", "Ga 0.83 -2.49 2.24", "Ga 2.57 0.52 2.24", "Ga 2.43 -1.40 -0.60"], "next_state_found": {"method": "HSE06", "higher_by_eV": {"HSE06": 0.11}, "net_spin_μB": 0, "structure": "One As lies on a 4-fold site of N, with 1 Be at 2.10 Å and 4 Ga at 2.30 to 2.32 Å. One Be lies between the sites, with 2 N at 1.65 Å, 1 As at 2.10 Å and 5 Ga at 2.19 to 2.57 Å. Those two atoms are 2.10 Å apart."}}, {"method": "HSE06", "charge": 1, "stable_for_fermi_levels_eV": null, "net_spin_μB": 1, "structure": "One Be lies between the sites, with 2 N at 1.73 Å, 1 As at 2.15 Å and 5 Ga at 2.22 to 2.45 Å. One As lies on a 4-fold site of N, with 1 Be at 2.15 Å and 4 Ga at 2.28 to 2.32 Å. Those two atoms are 2.15 Å apart. Its largest moments, in μB, are 0.34 on Be.", "energy_eV": {"HSE06": -4561.786}, "of_which_Kumagai_Oba_correction_eV": 0.325}, {"method": "HSE06", "charge": 0, "stable_for_fermi_levels_eV": [3.03, 3.2], "net_spin_μB": 0, "structure": "One Ga lies between the sites, with 2 N at 1.93 to 1.95 Å, 1 Be at 2.16 Å, 2 Ga at 2.27 to 2.58 Å and 1 As at 2.35 Å. One Be lies between the sites, with 2 N at 1.53 to 1.56 Å, 2 Ga at 2.16 to 2.31 Å and 1 As at 2.26 Å. One As lies on a 4-fold site of N, with 1 Be at 2.26 Å and 4 Ga at 2.27 to 2.35 Å. A 4-fold site of Ga is empty, 1.24 Å from the Ga, 1.15 Å from the Be and 1.80 Å from the As. Of the host's other atoms, these have drawn apart: Ga–N from 1.95 to 3.13 Å.", "energy_eV": {"HSE06": -4559.015}, "of_which_Kumagai_Oba_correction_eV": 0, "nearest_atoms": ["Ga -1.00 -0.28 0.72", "Be 0.60 -0.83 -0.63", "As 0.23 1.39 -0.38", "N 2.04 -1.35 -0.53", "N -0.74 -1.61 -0.65", "N 0.01 -0.32 2.39", "Ga -3.24 -0.11 0.47", "Ga 2.01 2.57 0.41", "Ga 0.16 1.53 -2.67", "Ga 1.90 -1.27 -2.49", "Ga -1.67 2.56 0.36", "N 0.24 -0.35 -3.10", "Ga -1.59 -1.24 3.04", "Ga -1.36 -1.26 -2.42", "Ga 1.81 -3.11 0.24"], "next_state_found": {"method": "HSE06", "higher_by_eV": {"HSE06": 0.1}, "net_spin_μB": 0, "structure": "One Ga lies between the sites, with 2 N at 1.91 to 1.95 Å, 1 Be at 2.15 Å, 2 Ga at 2.26 to 2.59 Å and 1 As at 2.37 Å. One Be lies between the sites, with 2 N at 1.52 to 1.56 Å, 2 Ga at 2.15 to 2.38 Å and 1 As at 2.27 Å. One As lies on a 4-fold site of N, with 1 Be at 2.27 Å and 4 Ga at 2.29 to 2.37 Å. A 4-fold site of Ga is empty, 1.26 Å from the Ga, 1.10 Å from the Be and 1.75 Å from the As. Of the host's other atoms, these have drawn apart: Ga–N from 1.95 to 3.20 Å."}}], "search": {"charges_tried": [-2, -1, 0, 1, 2, 3, 4, 5, 6], "r2SCAN_relaxations_in_the_small_cell": 495, "r2SCAN_relaxations_in_the_main_cell": 58, "HSE06_relaxations": 20}, "host_crystal": {"lattice": "relaxed in r²SCAN", "primitive_cell_Å": ["3.1830 0.0000 0.0000", "-1.5915 2.7566 0.0000", "0.0000 0.0000 5.1833"], "atoms_Å": ["Ga 0.0000 1.8377 0.0001", "Ga 1.5915 0.9189 2.5917", "N 0.0000 1.8377 1.9530", "N 1.5915 0.9189 4.5447"], "static_permittivity_in_r2SCAN_xx_yy_zz": [9.6, 9.6, 10.6], "supercells": {"small": {"atoms": 72, "nearest_image_Å": 9.9}, "main": {"atoms": 156, "nearest_image_Å": 12.6, "matrix": [[3, -1, 1], [-2, -3, 2], [1, -2, -2]], "k_point": [0.23, 0.27, 0.25]}, "large": {"atoms": 312, "nearest_image_Å": 16.4}}}, "notes_on_the_results": {"notes_with_values_in_HSE06_unless_they_name_another_method": ["As_N–Be_i(0) has more of the host's atoms off their sites than at +2, so its further carriers may be held by the rearranged host as much as by the defect."]}, "run_times": ["search of many r²SCAN relaxations, four at a time, in the small cell, 13 runs (72 to 73 atoms): 748 to 1,455 s each on 16 vCPUs (AMD EPYC).", "r²SCAN relaxation, in the main cell, 59 runs: 49 to 376 s each on 8 vCPUs (AMD EPYC, Intel Xeon).", "HSE06 band edges, in the primitive cell (4 atoms): 11 s on 32 vCPUs (AMD EPYC).", "r²SCAN band edges, in the primitive cell, 2 runs (4 atoms): 6 to 9 s each on 32 vCPUs (AMD EPYC).", "HSE06 relaxation, in the main cell, 21 runs: 6 to 24 s each on one H100.", "r²SCAN relaxation, in the large cell: 58 s on 32 vCPUs (AMD EPYC).", "r²SCAN relaxation, in the large cell, 2 runs: 7 s each on one H100."]}